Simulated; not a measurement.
{"formula": "MgTi2O5", "space_group": "Cmcm", "property": "relaxed structure and formation energy", "method": {"name": "r²SCAN", "program": "dft", "known_error": "On oxides and halides in our tests, it missed measured formation enthalpies by 0.07 eV per atom and volumes by 1% on average. Its competing phases and elements may have used one too. Put on one zero, their energies agreed within 0.13 meV per atom in nine of ten, but about one magnetic run in fifty ended in another state."}, "notes": ["A learned potential took the relaxation's first steps, and DFT finished it. No distortion of lower symmetry was looked for, except any that an order of spins or orbitals brings, so the crystal may be unstable against one.", "The hull is built from a list of measured and predicted phases of these elements, in the same method. Most of those were relaxed by a learned potential and then loosely by DFT, which in a few left the potential's cell as it was.", "In our tests the cohesive energies of 22 transition metals missed by 0.4 eV per atom on average, and a compound carries its elements' errors in proportion.", "A label such as O1 counts that element's sites, in the structure's order.", "The formation energy is relative to hcp Mg, ω-Ti (lower in r²SCAN than its usual form) and O₂ molecules.", "The relaxed crystal is itself among the listed phases, one from the Materials Project.", "In a wide-gap oxide of Ti, V, Nb, Ta, Mo or W, the gap in r²SCAN is typically 0 to 15% below the measured edge of absorption, by our tests."], "values": {"formation_energy_eV_per_atom": -3.275, "energy_above_hull_meV_per_atom": 0, "cohesive_energy_eV_per_atom": 6.44, "band_gap_eV": 3.26, "gap_is_direct": false, "least_direct_gap_eV": 3.31, "density_g_per_cm3": 3.66, "volume_Å3_per_atom": 11.35, "magnetic_order": "none", "dimensions_of_bonding": 3, "is_polar": false, "nearest_neighbours_Å": {"Ti–O": 1.8, "Mg–O": 2.0}, "neighbours": {"Mg": "6 O (2 at 2.00, 2 at 2.05 and 2 at 2.20 Å)", "Ti": "6 O at 1.80 to 2.19 Å [TiO₆ octahedron, uneven bonds, angles 77 to 105°]", "O1": "2 Ti at 2.00 Å and 2 Mg at 2.05 Å", "O2": "2 Ti at 1.80 and 1.99 Å and 1 Mg at 2.00 Å", "O3": "3 Ti (2 at 1.94 and 1 at 2.19 Å, the nearest two 149° apart) and 1 Mg at 2.20 Å"}, "shortest_distances_of_other_pairs_Å": {"Ti–Ti": 2.91, "Mg–Ti": 3.1, "Mg–Mg": 3.73}, "lowest_mixture_of_other_formulas": [{"formula": "MgTiO3", "space_group": "R-3", "share_of_atoms": 0.625, "formation_energy_eV_per_atom": -3.241, "structure_is_from": "the Materials Project"}, {"formula": "TiO2", "space_group": "I4_1/amd", "share_of_atoms": 0.375, "formation_energy_eV_per_atom": -3.326, "structure_is_from": "the Materials Project"}], "energy_above_that_mixture_meV_per_atom": -2}, "measured": ["The measured enthalpy of formation is −3.251 eV per atom, at room temperature, taken here to be of the form with space group Cmcm (quoted by Friedrich et al., arXiv:1811.08952, 2018).", "The measured bulk modulus is 167 GPa, from compression to 8 GPa, on a single crystal (quoted by He et al., 2016).", "The measured melting point is 1963 K (quoted by Woitke et al., arXiv:1712.01010, 2017).", "The measured standard entropy is 15.6 J/(K·mol of atoms), without configurational entropy, in a crystal with 14% Mg/Ti disorder, at 298 K, by quasi-adiabatic calorimetry (He et al., 2016).", "The measured mean linear thermal expansion is about 10 × 10⁻⁶/K, from 323 to 1,273 K, by thermomechanical analysis, on a dense polycrystal (Son et al., Journal of the Ceramic Society of Japan, 2016).", "The measured highest Raman-active phonon that isn't an LO mode is 784 cm⁻¹, at room temperature, by Raman spectroscopy, on a powder (He et al., 2016).", "The measured static permittivity is 17.4, on a polycrystal (Shin et al., Materials Research Bulletin, 2006).", "A measured enthalpy of formation is usually for about 298 K, and from the elements in their standard states. It includes zero-point motion and the heat that the compound and its elements take up from 0 K, which a calculated formation energy leaves out.", "Measured: band gap 3.4 eV (pseudobrookite).", "Measured: band gap 3.6 eV (298 K).", "Measured: density 3.66 g/cm³.", "Measured: density 3.58 g/cm³.", "Measured: formation enthalpy -2509.3 kJ/mol, or -3.251 eV/atom (298 K, solution calorimetry).", "Measured: formation enthalpy -2509 kJ/mol (298 K, NIST-JANAF thermochemical tables).", "Measured: volume 11.37 Å³/atom (diffraction)."], "structure": {"cell": {"a": 3.729, "b": 9.725, "c": 10.015}, "sites": [["Mg", "4c", 0, 0.196, 0.25], ["Ti", "8f", 0, 0.1328, 0.5672], ["O", "4c", 0, 0.7832, 0.25], ["O", "8f", 0, 0.0465, 0.113], ["O", "8f", 0, 0.3137, 0.0623]], "relaxed_in": "r²SCAN", "before_relaxation": {"source": "a calculated one from the Materials Project", "space_group": "Cmcm", "cell": {"a": 3.741, "b": 9.735, "c": 10.001}, "sites": [["Mg", "4c", 0, 0.1964, 0.25], ["Ti", "8f", 0, 0.1333, 0.5667], ["O", "4c", 0, 0.7832, 0.25], ["O", "8f", 0, 0.0469, 0.1132], ["O", "8f", 0, 0.3134, 0.0621]]}}, "notes_on_the_results": {"notes": ["Through its 6 O, Mg shares edges with 6 Ti, and corners with 2 Mg (Mg–O–Mg 131°) and 2 Ti. Through its 6 O, Ti shares edges with 3 Mg and 3 Ti, and corners with 1 Mg and 3 Ti (Ti–O–Ti 132 to 149°).", "The TiO₂ in the mixture lies 14 meV per atom below its usual form, which is in space group P4_2/mnm (COD 9001681).", "Another structure of this formula, one from the Materials Project in space group P2_1, lies 1 meV per atom above the crystal, which counts as a tie, and has nearly the same volume.", "No moments survive from a start with parallel spins.", "The band gap is indirect, from Γ to the zone-boundary point k = (0, 1, 0). The least direct gap lies at Γ. Here k is in the reciprocal axes of the conventional cell."]}, "run_times": {"relaxation_and_ground_state": ["r²SCAN single point, 2 runs (16 atoms): 8 s (48 k-points, spin-polarised) and 9 s (240 k-points) on 4 vCPUs (AMD EPYC).", "r²SCAN relaxation (16 atoms, 48 k-points, 6 steps): 6 s on 4 vCPUs (AMD EPYC 9R45).", "r²SCAN single point with band energies, 2 runs (16 atoms, 48 k-points): 7 s (bands at 8 k-points) and 12 s (bands at 84 k-points) on 4 vCPUs (Intel Xeon 6975P-C).", "Together these used 2.8 vCPU-minutes."]}}